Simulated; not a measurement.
{"formula": "UBr2Cl2", "space_group": "C2/m", "property": "lattice thermal conductivity", "of": {"temperature_K": 600}, "method": {"name": "the phonons' Boltzmann equation by relaxation times, with three-phonon and isotope scattering but none by spins, and wave-like tunnelling between branches, on forces from r²SCAN+rVV10", "program": "The DFT code and phono3py 4.13, with our own scripts for the force constants", "known_error": "In our tests near 300 K, some in PBEsol, crystals that were too anharmonic for this method or had imaginary modes came out at 0.3 to 4 times the measured value."}, "notes": ["Br and Cl are ordered here on sites with like surroundings, over which a real sample may mix them at random. The conductivity is the ordered model's. Scattering by disorder is left out, so the disordered alloy's may be several times lower, above all where it mixes unlike masses.", "The forces are those of the antiferromagnetic state that was calculated, at 0 K. Heat that the spins carry is left out, and so is their scattering of phonons. That scattering would lower the lattice's part, above all where the spins are disordered. In our test at 300 K, MnF₂, MnO and MnTe, and NiO and Fe₂O₃ with a U, came out at 0.7 to 1.4 times their measured conductivities, but Cr₂O₃ at 3.4 times.", "An element's sites are numbered in the order in which the structure lists them.", "Wavevectors q are in the reciprocal axes of the conventional cell.", "The vibrations are calculated without spin–orbit coupling, which can shift them with such heavy atoms.", "The remaining notes are on the crystal's structure and ground state.", "A partly filled 5f shell has several states in r²SCAN, and a calculation can end in one that is up to 0.1 eV per atom above the lowest, with another gap and another ranking of the magnetic orders.", "The ground state's moments on uranium are the spins alone, without the orbital moments that spin–orbit coupling brings. The real moments on uranium, and their order, may be quite different, or they may vanish.", "r²SCAN puts the filled 5f levels of uranium too high and the empty ones too low, so the real gap may be much wider than r²SCAN's, as it was by 1.5 to 2 eV in our tests of three dioxides.", "With spin–orbit coupling a gap in r²SCAN+rVV10 is usually too narrow, so it needn't be nearer the real one than the gap without.", "r²SCAN+rVV10 can choose the wrong magnetic order, or give one to a crystal that really has none."], "caution": "Some of these results are doubtful; see the notes after them.", "structure": {"cell": {"a": 10.809, "b": 8.36, "c": 6.999, "beta": 93.23}, "sites": [["U", "4i", 0.2012, 0, 0.4342], ["Br", "4i", 0.0576, 0, 0.7558], ["Br", "4i", 0.3397, 0, 0.1336], ["Cl", "8j", 0.1387, 0.3077, 0.3504]], "relaxed_in": "r²SCAN+rVV10", "starting_structure": "a calculated one, made by putting other elements into a structure from the Materials Project or the Crystallography Open Database and relaxing it with the learned potential PET-OMat"}, "values": {"conductivity_W_per_m_K": null}, "ground_state": {"method": "r²SCAN+rVV10", "program": "dft", "energy_above_hull_meV_per_atom": 6, "magnetic_order": "antiferromagnetic", "kind_of_order_is_decided_in_this_method": false}, "notes_on_the_results": {"notes": ["The conductivity isn't settled, since the fitted force constants give imaginary phonons, among them one of 3i cm⁻¹ at q = (0, 0, 1/4) (in the Brillouin zone of C2/m), moving the atoms mostly along b, with 49% of its kinetic energy on U, 36% on Br (20% on Br2 and 16% on Br1) and 15% on Cl, which may be the fit's error or a real instability.", "With the imaginary modes simply left out, phono3py gives 0.47 W/(m K) at 600 K, as a mean over directions, with principal values from 0.23 to 0.75. That is by relaxation times and tunnelling, and without four-phonon scattering. It may be far off, and counts as no value. In our test in DFT, five real crystals with modes of up to 110i cm⁻¹ came out at 0.3 to 1.9 times their measured conductivities.", "In its harmonic spectrum, by frozen waves, a mode at Γ or on the zone's boundary is too soft, beside the calculation's noise, to be sure of its frequency or that it's real.", "The remaining notes are on the crystal's structure and ground state.", "The magnetic order is undecided, since the lowest states are too close to rank with confidence.", "The gap depends on the order: in r²SCAN+rVV10 and on the same k-points, another state, with a net moment of 2.0 μB per formula unit, has a gap that is 0.07 eV narrower."]}, "run_times": {"this_property": ["Drawing of randomly displaced supercells: 2 s on 4 vCPUs (AMD EPYC).", "r²SCAN+rVV10 single point, 74 runs (spin-polarised): from 55 s (60 atoms, 6 k-points) to 9.2 min (100 atoms, 4 k-points) on 16 vCPUs, summing to 4.0 h.", "PBEsol+U single point, 4 runs (20 atoms, spin-polarised): from 18 s (9 k-points, light settings) to 72 s (18 k-points) on 4 vCPUs, summing to 2.9 min.", "PBEsol+U search for the lowest filling of the orbitals, 2 runs (20 atoms, 9 k-points, spin-polarised, light settings): 15 s to 4.1 min each on 4 vCPUs (Intel Xeon).", "PBEsol+U relaxation, 2 runs (20 atoms, spin-polarised): 53 s (72 k-points, 2 steps) and 2.0 min (18 k-points, 17 steps) on 16 vCPUs (AMD EPYC).", "PBEsol+U single point with band energies, 2 runs (20 atoms, 72 k-points, spin-polarised): 25 s (bands at 32 k-points) and 32 s (bands at 50 k-points) on 16 vCPUs (AMD EPYC).", "PBEsol+U DFPT permittivity and Born charges with their ground state (20 atoms, 30 k-points, 48-point k-mesh for the field's response in a reduced basis, spin-polarised): 8.4 min on 16 vCPUs (Intel Xeon).", "phono3py, harmonic phonons, after a fit of force constants to given forces (10 atoms, 882 q-points): 55 s on 16 vCPUs (AMD EPYC).", "phono3py, phonon Boltzmann transport by relaxation times with three-phonon scattering, after a fit of force constants to given forces (10 atoms, 882 q-points): 3.3 min on 16 vCPUs (AMD EPYC).", "Together these used 69 vCPU-hours."]}}